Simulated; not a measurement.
{"formula": "Ca2Zn3GaGe4", "space_group": "P-4m2", "property": "electric field gradients and quadrupole couplings", "method": {"name": "r²SCAN", "program": "dft", "known_error": "In our tests on 74 crystals, 83 quadrupole couplings of various elements lay typically 10% from the measured ones, and within 25% four times in five, though small ones can be far off."}, "notes": ["The gradients are for atoms at rest. Vzz is the tensor's principal value of largest size. A coupling is the size of eQVzz/h, for the isotope's tabulated quadrupole moment Q (Stone, IAEA, INDC(NDS)-0833, 2021). A site's number counts its element's sites in the structure's order."], "caution": "Some of these results are doubtful; see the notes after them.", "values": {"sites": {"Ca": {"Vzz_1e21_V_per_m2": 0.6, "asymmetry": 0.33, "isotope": "43Ca", "quadrupole_coupling_size_MHz": 0.597, "highest_NQR_line_MHz": 0.126}, "Zn1": {"Vzz_1e21_V_per_m2": -2.35, "asymmetry": 0.0, "isotope": "67Zn", "quadrupole_coupling_size_MHz": 6.94, "highest_NQR_line_MHz": 2.08}, "Zn2": {"Vzz_1e21_V_per_m2": -2.39, "asymmetry": 0.12, "isotope": "67Zn", "quadrupole_coupling_size_MHz": 7.06, "highest_NQR_line_MHz": 2.11}, "Ga": {"Vzz_1e21_V_per_m2": -4.23, "asymmetry": 0.0, "Vzz_axis": "along c", "isotope": "69Ga", "quadrupole_coupling_size_MHz": 17.5, "highest_NQR_line_MHz": 8.75}, "Ge1": {"Vzz_1e21_V_per_m2": -11.4, "asymmetry": 0.0, "isotope": "73Ge", "quadrupole_coupling_size_MHz": 53.8, "highest_NQR_line_MHz": 8.97}, "Ge2": {"Vzz_1e21_V_per_m2": -11.9, "asymmetry": 0.0, "isotope": "73Ge", "quadrupole_coupling_size_MHz": 56.3, "highest_NQR_line_MHz": 9.38}, "Ge3": {"Vzz_1e21_V_per_m2": 5.24, "asymmetry": 0.1, "isotope": "73Ge", "quadrupole_coupling_size_MHz": 24.8, "highest_NQR_line_MHz": 4.13}}}, "structure": {"cell": {"a": 4.349, "c": 10.374}, "sites": [["Ca", "2g", 0, 0.5, 0.2569], ["Zn", "1a", 0, 0, 0], ["Zn", "2g", 0, 0.5, 0.6311], ["Ga", "1b", 0.5, 0.5, 0], ["Ge", "1c", 0.5, 0.5, 0.5], ["Ge", "1d", 0, 0, 0.5], ["Ge", "2g", 0, 0.5, 0.8645]], "relaxed_in": "r²SCAN", "starting_structure": "a calculated one from the Alexandria database"}, "ground_state": {"method": "r²SCAN", "program": "dft", "energy_above_hull_meV_per_atom": 59, "magnetic_order": "none"}, "notes_on_the_results": {"notes": ["By Löwdin's projections, Ga's p orbital along the axis of Vzz holds 0.77 electrons, and the two across it 0.71 each on average. These counts move charge from anions to cations, so they compare only between sites with like neighbours, and to about 0.03 electron. In our tests an imbalance of under 0.2 electron followed the gradient poorly.", "At Ca, Zn1, Zn2, Ge1, Ge2 and Ge3, a coarser mesh of k-points may change the gradient by up to a quarter, or by 0.04 × 10²¹ V/m² where it is small."]}, "run_times": {"this_property": ["r²SCAN single point with electric field gradients (10 atoms, 2,000 k-points): 26 s on 16 vCPUs (AMD EPYC).", "r²SCAN single point with electric field gradients (10 atoms, 968 k-points): 50 s on 4 vCPUs (AMD EPYC).", "r²SCAN single point (10 atoms, 432 k-points): 39 s on 4 vCPUs (AMD EPYC).", "Together these used 13 vCPU-minutes."]}}